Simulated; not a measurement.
{"formula": "CrSiSe3", "space_group": "R-3", "property": "magnetocrystalline anisotropy and orbital moments", "method": {"name": "r²SCAN with spin–orbit coupling, in the projected form, by second variation", "program": "dft", "known_error": "On insulators with first-row d³ or high-spin d⁵ ions in our tests, it missed the measured anisotropy by up to 0.35 meV per magnetic atom. On eight of those in the DFT code, second variation missed by up to 0.13 meV, which was half of that crystal's measured value, and gave the wrong sign for one with a tiny anisotropy. r²SCAN has no unique form for spins that can tilt. On 60 random magnets with small cells, in the DFT code but with older PAW data and coarser k-meshes, the spin–orbit part in its multicollinear form, which we trust less, differed from the projected form's by a median of 21%, and had the other sign for 6. In the projected form, second variation came within 10% of self-consistent runs for 56 of the 58 of those that had both."}, "notes": ["The anisotropy is for 0 K, and includes the dipolar energy. We haven't tested the orbital moments against measurements.", "The remaining notes are on the crystal's structure and ground state.", "Without a U, the gap in r²SCAN+rVV10 of a compound with moments on an open d shell can be several times too narrow.", "r²SCAN+rVV10 can choose the wrong magnetic order, or give one to a crystal that really has none."], "caution": "Some of these results are doubtful; see the notes after them.", "values": {"anisotropy_constant_MJ_per_m3": -0.057, "anisotropy_energy_meV_per_magnetic_atom": -0.039, "easy_plane_at_right_angles_to": "c", "direction_is_clear_of_the_known_error": false, "orbital_moments_μB": {"spins along c": {"Cr": -0.006}, "spins along a": {"Cr": 0.007}}}, "structure": {"cell": {"a": 6.215, "c": 19.743}, "sites": [["Cr", "6c", 0, 0, 0.1663], ["Si", "6c", 0, 0, 0.4434], ["Se", "18f", 0.0014, 0.3588, 0.4171]], "relaxed_in": "r²SCAN+rVV10", "starting_structure": "a calculated one, made by putting other elements into a structure from the Materials Project or the Crystallography Open Database and relaxing it with the learned potential PET-OMat"}, "ground_state": {"method": "r²SCAN+rVV10", "program": "dft", "energy_above_hull_meV_per_atom": 0, "magnetic_order": "antiferromagnetic"}, "notes_on_the_results": {"notes": ["In the calculated order, spins are opposed in all of the Cr–Cr pairs at 3.59 Å. The real crystal's pattern can be another.", "Spin–orbit coupling is added to the collinear state by second variation. In r²SCAN the spin moments within atomic spheres are Cr ±2.91 μB. Without spin–orbit coupling, and on a rough k-mesh, the gap is about 1.6 eV.", "The spins come out lying in the plane at right angles to c. Along c they cost 0.0394 meV per magnetic atom more, so K = −0.057 MJ/m³, to within about 0.001 from the k-points and their smearing. K is less than semilocal functionals usually miss by in an insulator, so which direction is easier isn't settled.", "In meV per magnetic atom, the energy along a less that along c is made of −0.059 from spin–orbit coupling in second variation and +0.020 from the dipolar fields between the atoms (without a sample's shape). Half the change in each element's spin–orbit energy is Cr +0.041, Si +0.000, Se −0.099. That splits what two elements cause together equally between them, and would add up to the first part if second order were exact.", "Orbital moments are means over a site's atoms, projected on orthogonalised (Löwdin) atomic orbitals, in second variation, and positive where parallel to the atom's spin.", "The dipolar part is summed over the spin density of the run without spin–orbit coupling. It leaves out each atom's field on itself, taking an atom to be all the points that lie nearest to it. With touching spheres as the atoms, it would be +0.018 meV per magnetic atom, in place of +0.020.", "In its projected form, r²SCAN sees the spin density only along the direction that is being tested, so a tilt of the spins away from that direction has no exchange field.", "The finest k-mesh has 400 points, with a smearing of 0.05 eV. The directions are compared by their free energies at that smearing. The PAW data and the cutoff, of 528 eV, are the defaults of the DFT code."]}, "run_times": {"this_property": ["r²SCAN single point (10 atoms, 50 k-points, spin-polarised): 38 s on 4 vCPUs (Intel Xeon).", "NumPy and SciPy, dipolar sum over the spin density: 16 s on 4 vCPUs (Intel Xeon).", "r²SCAN single point with force-theorem magnetic anisotropy, continued from the converged state, 2 runs (10 atoms, 50 k-points, spin-polarised): 92 s and 4.7 min (400-point k-mesh for the non-self-consistent bands) on 4 vCPUs (Intel Xeon).", "Together these used 28 vCPU-minutes."]}}